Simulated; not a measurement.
{"formula": "TmMn4Al8", "space_group": "I4/mmm", "property": "magnetic ground state among collinear orders", "method": {"name": "r²SCAN", "program": "our DFT code", "known_error": "On metals of V to Ni other than oxides and halides in our tests, it told rightly whether a magnet has a net moment or is an antiferromagnet in 82 of 96, made strong magnets' net moments 14% too large on average, and gave moments to 13 of 22 that have no magnetic order. Its competing phases and elements may have used one too. Put on one zero, their energies agreed within 0.13 meV per atom in nine of ten, but about one magnetic run in fifty ended in another state."}, "notes": ["The moments are spins alone, and a site's is that within a sphere whose radius is about 0.4 of its atom's shortest bond.", "Tm is calculated as trivalent, with its 4f electrons held in the core, so their moment and levels are left out. Its PAW file is pslibrary's, regenerated with an added f projector that was set by agreement with VASP.", "r²SCAN can give a metal moments that are too large, or that the real one lacks, and can choose the wrong order."], "caution": "Some of these results are doubtful; see the notes after them.", "structure": {"cell": {"a": 8.854, "c": 5.073}, "sites": [["Tm", "2a", 0, 0, 0], ["Mn", "8f", 0.25, 0.25, 0.25], ["Al", "8i", 0.3411, 0, 0], ["Al", "8j", 0.2798, 0.5, 0]], "relaxed_in": "r²SCAN", "starting_structure": "a calculated one from the Materials Project"}, "values": {"magnetic_order_without_4f_moments": "antiferromagnetic", "kind_of_order_is_decided_in_this_method": true, "net_moment_without_4f_moments_μB_per_formula_unit": 0.0, "site_moments_without_4f_moments_μB": {"Mn": [2.69, -2.69]}, "list_of_orders": [{"order": "the ground state's order (spins opposed in all of the Mn–Mn pairs at 2.60 Å and all at 4.39 Å)", "energy_meV_per_magnetic_atom": -7.6}, {"order": "parallel spins", "energy_meV_per_magnetic_atom": 0}, {"order": "spins opposed in half of the Mn–Mn pairs at 2.60 Å and half at 4.39 Å", "energy_meV_per_magnetic_atom": 13.8}, {"order": "spins opposed in none of the Mn–Mn pairs at 2.60 Å and 1/4 at 4.39 Å", "energy_meV_per_magnetic_atom": 30}]}, "ground_state": {"method": "r²SCAN", "program": "our DFT code", "energy_above_hull_meV_per_atom": 0}, "notes_on_the_results": {"notes": ["By their coarse meshes of k-points, the list's energies can be several meV off.", "Spins are opposed in all of the Mn–Mn pairs at 2.54 Å. The spins form alternating (111) layers, 2.0 Å apart.", "This is the lowest state found from 12 collinear starts. The list's distances and energies, per Mn, are from rougher runs with fewer k-points, on the structure relaxed from parallel spins. With the two compared states relaxed and with the full k-points, this state lies 28 meV per Mn below parallel spins. The list leaves out further states, from +54 up.", "By our own fit to the orders' energies, the couplings compete. So a non-collinear order, which this search leaves out, may be lower.", "This order ends lower than in the list, after a relaxation that strains the crystal by up to 2.4% and shifts atoms by up to 0.04 Å."]}}